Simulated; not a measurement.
{"formula": "La3YMn4Si4", "space_group": "P4mm", "property": "relaxed structure and formation energy", "method": {"name": "r²SCAN", "program": "dft", "known_error": "On magnetic metals in our tests, it missed measured formation enthalpies by 0.08 eV per atom and volumes by 2% on average. Its competing phases and elements may have used any of our builds. Put on one zero, their energies agreed within 0.13 meV per atom in nine of ten, but about one magnetic run in fifty ended in another state."}, "notes": ["A learned potential took the relaxation's first steps, and DFT finished it. No distortion of lower symmetry was looked for, except any that an order of spins or orbitals brings, so the crystal may be unstable against one.", "The hull is built from a list of measured and predicted phases of these elements, in the same method. Most of those were relaxed by a learned potential and then loosely by DFT, which in a few left the potential's cell as it was.", "In our tests the cohesive energies of 22 transition metals missed by 0.4 eV per atom on average, and a compound carries its elements' errors in proportion.", "The states at the Fermi level are averaged over about 0.1 eV.", "A label such as La1 counts that element's sites, in the structure's order.", "Our list of phases has no other structure of this formula, so none was compared.", "r²SCAN can give a metal moments that are too large, or that the real one lacks, and can choose the wrong order.", "r²SCAN's large moments on Mn made several metals' volumes over 5% too large in our tests."], "structure": {"cell": {"a": 4.152, "c": 14.966}, "sites": [["La", "1a", 0, 0, 0], ["La", "1a", 0, 0, 0.4902], ["La", "1b", 0.5, 0.5, 0.6641], ["Y", "1b", 0.5, 0.5, 0.1613], ["Mn", "2c", 0.5, 0, 0.3203], ["Mn", "2c", 0.5, 0, 0.8331], ["Si", "1a", 0, 0, 0.2187], ["Si", "1a", 0, 0, 0.7348], ["Si", "1b", 0.5, 0.5, 0.419], ["Si", "1b", 0.5, 0.5, 0.9324]], "relaxed_in": "r²SCAN", "before_relaxation": {"source": "a calculated one from the Materials Project", "space_group": "P4mm", "cell": {"a": 4, "c": 15.198}, "sites": [["La", "1a", 0, 0, 0], ["La", "1a", 0, 0, 0.4878], ["La", "1b", 0.5, 0.5, 0.6699], ["Y", "1b", 0.5, 0.5, 0.1748], ["Mn", "2c", 0.5, 0, 0.3235], ["Mn", "2c", 0.5, 0, 0.8333], ["Si", "1a", 0, 0, 0.2317], ["Si", "1a", 0, 0, 0.7444], ["Si", "1b", 0.5, 0.5, 0.4127], ["Si", "1b", 0.5, 0.5, 0.9225]]}}, "values": {"formation_energy_eV_per_atom": -0.616, "energy_above_hull_meV_per_atom": 10, "cohesive_energy_eV_per_atom": 4.57, "band_gap_eV": 0.0, "states_at_fermi_level_per_eV_per_atom": 0.27, "unenhanced_sommerfeld_coefficient_mJ_per_K2_per_mol_of_atoms": 0.64, "density_g_per_cm3": 5.39, "volume_Å3_per_atom": 21.5, "magnetic_order": "antiferromagnetic", "kind_of_order_is_decided_in_this_method": true, "net_moment_μB_per_formula_unit": 0.0, "dimensions_of_bonding": 3, "is_polar": true, "nearest_neighbours_Å": {"Mn–Si": 2.54, "Y–Si": 3.06, "La–Si": 3.11}, "neighbours": {"La1": "5 Si (4 at 3.11 and 1 at 3.27 Å), 4 Mn at 3.25 Å and 4 Y at 3.80 Å", "La2 and La3": "5 Si (4 at 3.12 and 1 at 3.66 to 3.67 Å), 4 Mn at 3.27 to 3.28 Å and 4 La at 3.92 Å [1 more Si at 4.02 to 4.06 Å]", "Y": "5 Si (4 at 3.06 and 1 at 3.43 Å), 4 Mn at 3.16 Å and 4 La at 3.80 Å [1 more Si at 3.86 Å]", "Mn1": "4 Si (2 at 2.55 and 2 at 2.57 Å), 4 Mn at 2.94 Å, 2 Y at 3.16 Å and 2 La at 3.28 Å", "Mn2": "4 Si (2 at 2.54 and 2 at 2.55 Å), 4 Mn at 2.94 Å and 4 La (2 at 3.25 and 2 at 3.27 Å)", "Si1": "4 Mn at 2.57 Å, 4 Y at 3.06 Å and 1 La at 3.27 Å", "Si2 and Si3": "4 Mn at 2.54 to 2.55 Å and 5 La (4 at 3.12 and 1 at 3.66 to 3.67 Å) [more La from 3.97 Å]", "Si4": "4 Mn at 2.55 Å, 4 La at 3.11 Å and 1 Y at 3.43 Å"}, "lowest_mixture_of_other_formulas": [{"formula": "LaMnSi", "space_group": "P4/nmm", "share_of_atoms": 0.75, "formation_energy_eV_per_atom": -0.609, "structure_is_from": "the Materials Project"}, {"formula": "YMnSi", "space_group": "P4/nmm", "share_of_atoms": 0.25, "formation_energy_eV_per_atom": -0.673, "structure_is_from": "the Materials Project"}], "energy_above_that_mixture_meV_per_atom": 10}, "notes_on_the_results": {"notes": ["The formation energy is relative to double hcp La, hcp Y (ferromagnetic in r²SCAN, unlike the real metal; the moments lower that metal by about 40 meV per Y atom), antiferromagnetic δ-Mn (lower in r²SCAN than its usual form) and diamond Si."]}, "run_times": {"relaxation_and_ground_state": ["r²SCAN single point, 11 runs (12 atoms): from 16 s (32 k-points, spin-polarised) to 79 s (196 k-points, spin-polarised, light settings) on 4 vCPUs (AMD EPYC), summing to 8.4 min.", "r²SCAN single point, 27 runs (spin-polarised): from 17 s to 78 s (both of those: 12 atoms, 196 k-points, light settings) on 16 vCPUs (AMD EPYC), summing to 15 min.", "r²SCAN relaxation, 12 runs (spin-polarised): from 17 s (12 atoms, 196 k-points, 2 steps) to 2.5 min (24 atoms, 100 k-points, 7 steps) on 16 vCPUs (AMD EPYC), summing to 11 min.", "r²SCAN single point with band energies (24 atoms, 196 k-points, bands at 75 k-points, spin-polarised): 2.0 min on 16 vCPUs (AMD EPYC).", "Together these used 8.1 vCPU-hours."]}}